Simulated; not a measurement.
{"step": "CHNH* → CH* + NH*", "face": "tetragonal MoSi₂(110)", "about": "Part of a network of reactions for the thermal atomic layer deposition of MoSi2 on itself. The slab was cut from the crystal at rev-vdW-DF2's lattice (a = 3.215, c = 7.867 Å), and is 6.8 Å thick, with its lowest 50% of atoms held and Mo and Si outermost. In rev-vdW-DF2 its surface energy is 8% above that of the lowest face that was tried, (112), at chemical potentials midway between those of the film's equilibria with its two neighbouring solids. In rev-vdW-DF2's tests of this slab with Cl, CO and an adatom, a finer k-mesh than the energies' moved an energy of adsorption by up to 0.005 eV (0.2%), a wider cell (where the site was the same) by 0.007 eV (0.3%), and more held layers by 0.04 eV (2.1%), where the percentages are of those energies' mean size. The film is taken to be this form of the crystal, though it may grow in another, or be amorphous.", "method": "Plane-wave PAW DFT in our DFT code. rev-vdW-DF2 made the structures and vibrations, from starts that learned potentials proposed, and r²SCAN+rVV10, optB88-vdW and RPBE are single points on those structures. optB88-vdW is close kin to rev-vdW-DF2, so their agreement shows little, and RPBE has no dispersion, so it binds large fragments too weakly. A star marks what is adsorbed. Each fragment is alone in its cell on a clean face, where a film that grows is crowded and rough. Energies are electronic, with no zero-point energy unless they say so. The slab is Mo28Si56, with its lowest 42 atoms held, in a cell of 1.25 nm² by 22.5 Å, with a dipole correction. Its k-mesh is 2×2 shifted for structures and 3×3 for energies, which are extrapolated from a Gaussian smearing of 0.2 eV. Each energy had a search for lower electronic states. rev-vdW-DF2's also tested for a magnet, and the other methods have spin only where it found one. Wavenumbers are with the slab held still, so by the reduced mass the stretch of a bond to one of its atoms is too low, by up to about half where that atom is much the lighter. Reactants and products are each at their lowest found, and apart, from runs that aren't among those timed here. Atoms count as bonded within 1.22 times the sum of their covalent radii plus 0.1 Å, and hollows of different stacking aren't told apart.", "search": "The learned potential PET-MAD began 18 scans and 40 guesses with the bonds half made, and refined the lowest, which it also tried at 24 other places. Another learned potential climbed from 32 copies of the lowest tops. DFT tried 2 of the lowest paths, and a lower one may exist. Moves between sites and conformers are taken to be faster than the step. One calculator jumped between all these structures, which is the likely cause of any warning on its trajectory's energy.", "known_errors": ["Against 15 barriers of small molecules on Ru, Rh, Ir and NiAl, derived from measurements (three are those of functionals that match molecular beams, one of them RPBE), the mean absolute error was 0.41 eV (46% of the mean size) in rev-vdW-DF2, 0.50 (55%) in r²SCAN+rVV10, 0.35 (39%) in optB88-vdW and 0.16 (18%) in RPBE. On average rev-vdW-DF2 put the 7 from the gas 0.56 eV (77%) too low, the 5 splittings on the surface 0.29 eV (31%) too low and the 3 recombinations 0.28 eV (22%) too high. In rev-vdW-DF2, 29 differences between them of over 0.2 eV (0.87 on average) were 58% off, and 86% had the right sign. So rev-vdW-DF2 missed our pass mark (0.2 eV and 25%, with differences under 50% off and 85% right in sign). RPBE met it. Trends between faces are barely tested. No measured case had a halogen, a precursor or a large ligand, or was on Mo or a silicide.", "A random 162 steps were searched again on PET-MAD alone, about three times as hard and from another seed. In rev-vdW-DF2 its top was over 0.1 eV lower (about 14% of a typical barrier) in 24, and that much higher in 11. Only 10 of the lower ones were converged saddles that lead to the products, and those were at most 0.5 eV lower.", "As a test of the program alone, VASP made r²SCAN+rVV10 single points on the same structures for 1099 steps of smaller fragments without spin. Its barriers differed from our DFT code's by a mean 0.004 eV (0.6% of their mean size), and by at most 0.03."], "outcome": "The top is a saddle that was converged on DFT's forces, with a negative curvature along its mode. DFT relaxations from its two sides gave the structures before and after it. Those could stop at 0.05 eV/Å, so either may be a shelf and no true minimum.", "top_above_the_reactants_eV": {"rev-vdW-DF2": 1.18, "r²SCAN+rVV10": 1.22, "optB88-vdW": 1.15, "RPBE": 1.21, "range": "0.07 eV, 6% of their mean size (0.07 eV without RPBE)"}, "reaction_energy_eV": {"rev-vdW-DF2": -1.01, "r²SCAN+rVV10": -1.25, "optB88-vdW": -1.05, "RPBE": -0.96, "range": "0.29 eV, 27% of their mean size (0.24 eV without RPBE)", "signs": "agree"}, "rates": {"about": "By transition-state theory, at kT/h over the highest in free energy of the top and the two sides, with no tunnelling, diffusion or count of equivalent paths. Where two fragments meet, a constant is per site, and is to be multiplied by both coverages. The adsorbate's atoms vibrate harmonically on a rigid slab, with imaginary modes and those under 50 cm⁻¹ raised to that, which understates the entropy of what is loosely bound.", "°C": [200, 300, 400], "forward": {"rev-vdW-DF2_zero_point_change_to_the_top_eV": -0.11, "rev-vdW-DF2_prefactor_over_the_top_at_300_°C_per_s": "1.4e+13", "log10_rate_constant_per_s": {"rev-vdW-DF2": [1.6, 3.7, 5.2], "r²SCAN+rVV10": [1.3, 3.4, 4.9], "optB88-vdW": [1.9, 4.0, 5.4], "RPBE": [1.3, 3.5, 5.0], "range": [0.6, 0.6, 0.5], "range_without_RPBE": [0.6, 0.6, 0.5]}}, "backward": {"rev-vdW-DF2_zero_point_change_to_the_top_eV": -0.03, "rev-vdW-DF2_prefactor_over_the_top_at_300_°C_per_s": "4.8e+12", "log10_rate_constant_per_s": {"rev-vdW-DF2": [-10.4, -6.3, -3.5], "r²SCAN+rVV10": [-13.2, -8.7, -5.5], "optB88-vdW": [-10.5, -6.4, -3.6], "RPBE": [-10.1, -6.1, -3.3], "range": [3.1, 2.6, 2.2], "range_without_RPBE": [2.8, 2.4, 2.0]}}}, "in_rev-vdW-DF2": {"apart": {"CHNH*": "C to 1 Mo and 1 Si; N to 1 Mo and 1 Si", "CH*": "C to 2 Mo and 2 Si", "NH*": "N to 2 Mo and 2 Si"}, "along_the_path": {"before": {"eV_against_the_top_on_the_structures_mesh": -1.19, "parting_C1–N3_Å": 1.4, "bonded": "C to 1 Mo and 1 Si; N to 1 Mo and 1 Si"}, "top": {"eV_against_the_top_on_the_structures_mesh": 0.0, "parting_C1–N3_Å": 1.98, "bonded": "C to 1 Mo and 2 Si; N to 1 Mo and 1 Si"}, "after": {"eV_against_the_top_on_the_structures_mesh": -1.13, "parting_C1–N3_Å": 2.94, "bonded": "C to 2 Mo and 2 Si; N to 1 Mo and 1 Si"}}, "at_the_top": {"bonds_to_the_slab_Å": {"C1–Si(s)": [1.84, 2.17], "C1–Mo(s)": [2.17], "N3–Si(s)": [1.79], "N3–Mo(s)": [2.15]}, "own_bonds_Å": {"C1–H2": 1.09, "N3–H4": 1.03}, "bader_charge_e": -2.08, "bader_charges_e": {"C1": -1.12, "H2": 0.08, "N3": -1.42, "H4": 0.37}, "work_function_eV": {"clean": 4.45, "with_it": 4.22}, "d_band_centre_of_the_bonded_atoms_when_clean_eV": -0.11, "largest_move_of_a_slab_atom_Å": 0.33, "wavenumbers_cm-1": "558i 274 388 449 503 561 655 772 815 848 3059 3367", "structure_Å": "C1 0.00 0.00 1.16; H2 0.33 -0.05 2.20; N3 -1.95 0.21 1.42; H4 -2.38 0.59 2.27; Si(s) -0.16 -1.43 0.00; Si(s) 1.63 0.92 0.06; Mo(s) -1.03 1.48 -0.05; Si(s) -2.81 -0.77 0.21"}}, "run_times": ["a search for a fragment's poses with the learned potential PET-MAD (88 atoms): 198 s on 16 vCPUs (AMD EPYC).", "a search for a step's saddles with the learned potential PET-MAD (88 atoms): 747 s on 16 vCPUs (AMD EPYC).", "rev-vdW-DF2 search for a saddle and its ends in our DFT code, with the learned potential PET-MAD choosing the steps (88 atoms): 673 s on 16 vCPUs (Intel Xeon).", "rev-vdW-DF2 relaxation of a slab in our DFT code (84 atoms): 23 s on 16 vCPUs (AMD EPYC).", "rev-vdW-DF2 single point on a slab in our DFT code, with a search for lower electronic states, 3 runs (84 to 88 atoms): 35 to 331 s each on 16 vCPUs (AMD EPYC, Intel Xeon).", "r²SCAN+rVV10 single point on a slab in our DFT code, with a search for lower electronic states, 2 runs (84 to 88 atoms): 98 to 251 s each on 16 vCPUs (AMD EPYC, Intel Xeon).", "optB88-vdW single point on a slab in our DFT code, with a search for lower electronic states, 2 runs (84 to 88 atoms): 42 to 63 s each on 16 vCPUs (Intel Xeon).", "RPBE single point on a slab in our DFT code, with a search for lower electronic states, 2 runs (84 to 88 atoms): 39 to 101 s each on 16 vCPUs (Intel Xeon).", "searches for saddles and their ends with a learned potential, and not DFT (88 atoms): 23 s on one shared H100.", "rev-vdW-DF2 force constants of an adsorbate by finite differences in our DFT code (88 atoms): 475 s on 16 vCPUs (Intel Xeon)."]}